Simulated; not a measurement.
{"formula": "SrCu(SeO3)2", "space_group": "C2/c", "property": "band gap", "method": {"name": "HSE06, without phonons or spin–orbit coupling", "program": "dft", "known_error": "In our tests on nine magnetic oxides of copper, HSE06's gap was always wider than the measured one, by 1.4 eV on average."}, "notes": ["Whether the gap is direct is judged in the zone of the magnetic cell, which is twice as large as the crystal's primitive cell and folds its bands.", "Excitations within a partly filled d shell can absorb light far below this gap.", "The remaining notes are on the crystal's structure and ground state.", "r²SCAN can choose the wrong magnetic order, or give one to a crystal that really has none."], "structure": {"cell": {"a": 8.009, "b": 5.135, "c": 14.913, "beta": 90.35}, "sites": [["Sr", "4e", 0, 0.0544, 0.25], ["Cu", "4a", 0, 0, 0], ["Se", "8f", 0.1461, 0.4969, 0.4071], ["O", "8f", 0.0249, 0.293, 0.0823], ["O", "8f", 0.0495, 0.2058, 0.8957], ["O", "8f", 0.1973, 0.4382, 0.3007]], "relaxed_in": "r²SCAN", "starting_structure": "a measured one from the Crystallography Open Database"}, "values": {"band_gap_eV": 4.03, "gap_type": "indirect, but nearly direct", "least_direct_gap_eV": 4.05, "sizes_of_the_largest_moments_within_atomic_spheres_μB": {"Cu": 0.73}}, "ground_state": {"method": "r²SCAN", "program": "dft", "energy_above_hull_meV_per_atom": 0, "band_gap_eV": 1.81, "magnetic_order": "antiferromagnetic"}, "run_times": {"this_property": ["HSE06 single point with band energies (40 atoms, 18 k-points, bands at 2 k-points, spin-polarised): 9.2 min on 32 vCPUs (AMD EPYC)."]}}